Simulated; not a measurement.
{"step": "CH2CHCHCH2* + O* → CH2CHCCH2* + OH*", "face": "Rh(211)", "about": "Part of a network of reactions for the thermal atomic layer deposition of Rh on itself. The slab was cut from the crystal at rev-vdW-DF2's lattice (a = 3.811 Å), and is 8.4 Å thick, with its lowest 50% of atoms held. It has (111) terraces three atoms wide, between (100) steps. In rev-vdW-DF2's tests of this slab with Cl, CO and an adatom, a finer k-mesh than the energies' moved an energy of adsorption by up to 0.02 eV (1.3%), a wider cell (where the site was the same) by 0.006 eV (0.4%), and more held layers by 0.03 eV (1.7%), where the percentages are of those energies' mean size. The clean slab has no moment in rev-vdW-DF2, but r²SCAN+rVV10 has a magnetic state that is 2 meV an atom lower, which isn't used.", "method": "Plane-wave PAW DFT in our DFT code. rev-vdW-DF2 made the structures and vibrations, from starts that learned potentials proposed, and r²SCAN+rVV10, optB88-vdW and RPBE are single points on those structures. optB88-vdW is close kin to rev-vdW-DF2, so their agreement shows little, and RPBE has no dispersion, so it binds large fragments too weakly. A star marks what is adsorbed. Each fragment is alone in its cell on a clean face, where a film that grows is crowded and rough. Energies are electronic, with no zero-point energy unless they say so. The slab is Rh72, with its lowest 36 atoms held, in a cell of 1.07 nm² by 25 Å, with a dipole correction. Its k-mesh is 2×2 shifted for structures and 3×3 for energies, which are extrapolated from a Gaussian smearing of 0.2 eV. Each energy had a search for lower electronic states. rev-vdW-DF2's also tested for a magnet, and the other methods have spin only where it found one. Wavenumbers are with the slab held still, so by the reduced mass the stretch of a bond to one of its atoms is too low, by up to about half where that atom is much the lighter. Reactants and products are each at their lowest found, and apart, from runs that aren't among those timed here. Atoms count as bonded within 1.22 times the sum of their covalent radii plus 0.1 Å, and hollows of different stacking aren't told apart.", "search": "The learned potential PET-MAD began 18 scans and 40 guesses with the bonds half made, and refined the lowest, which it also tried at 24 other places. Another learned potential climbed from 32 copies of the lowest tops. DFT tried 3 of the lowest paths, and a lower one may exist. Moves between sites and conformers are taken to be faster than the step. One calculator jumped between all these structures, which is the likely cause of any warning on its trajectory's energy.", "known_errors": ["Against 15 barriers of small molecules on Ru, Rh, Ir and NiAl, derived from measurements (three are those of functionals that match molecular beams, one of them RPBE), the mean absolute error was 0.41 eV (46% of the mean size) in rev-vdW-DF2, 0.50 (55%) in r²SCAN+rVV10, 0.35 (39%) in optB88-vdW and 0.16 (18%) in RPBE. On average rev-vdW-DF2 put the 7 from the gas 0.56 eV (77%) too low, the 5 splittings on the surface 0.29 eV (31%) too low and the 3 recombinations 0.28 eV (22%) too high. In rev-vdW-DF2, 29 differences between them of over 0.2 eV (0.87 on average) were 58% off, and 86% had the right sign. So rev-vdW-DF2 missed our pass mark (0.2 eV and 25%, with differences under 50% off and 85% right in sign). RPBE met it. Trends between faces are barely tested. No measured case had a halogen, a precursor or a large ligand, or was on Mo or a silicide.", "A random 162 steps were searched again on PET-MAD alone, about three times as hard and from another seed. In rev-vdW-DF2 its top was over 0.1 eV lower (about 14% of a typical barrier) in 24, and that much higher in 11. Only 10 of the lower ones were converged saddles that lead to the products, and those were at most 0.5 eV lower.", "As a test of the program alone, VASP made r²SCAN+rVV10 single points on the same structures for 1099 steps of smaller fragments without spin. Its barriers differed from our DFT code's by a mean 0.004 eV (0.6% of their mean size), and by at most 0.03."], "outcome": "The top is a saddle that was converged on DFT's forces, with a negative curvature along its mode. DFT relaxations from its two sides gave the structures before and after it. Those could stop at 0.05 eV/Å, so either may be a shelf and no true minimum.", "top_above_the_reactants_eV": {"rev-vdW-DF2": 1.68, "r²SCAN+rVV10": 1.74, "optB88-vdW": 1.75, "RPBE": 2.2, "range": "0.52 eV, 28% of their mean size (0.07 eV without RPBE)"}, "reaction_energy_eV": {"rev-vdW-DF2": 0.36, "r²SCAN+rVV10": 0.32, "optB88-vdW": 0.43, "RPBE": 0.77, "range": "0.45 eV, 96% of their mean size (0.11 eV without RPBE)", "signs": "agree"}, "rates": {"about": "By transition-state theory, at kT/h over the highest in free energy of the top and the two sides, with no tunnelling, diffusion or count of equivalent paths. Where two fragments meet, a constant is per site, and is to be multiplied by both coverages. The adsorbate's atoms vibrate harmonically on a rigid slab, with imaginary modes and those under 50 cm⁻¹ raised to that, which understates the entropy of what is loosely bound.", "°C": [200, 300, 400], "forward": {"rev-vdW-DF2_zero_point_change_to_the_top_eV": -0.18, "rev-vdW-DF2_prefactor_over_the_top_at_300_°C_per_s": "7.2e+11", "log10_rate_constant_per_s": {"rev-vdW-DF2": [-4.1, -1.3, 0.7], "r²SCAN+rVV10": [-4.8, -1.9, 0.2], "optB88-vdW": [-4.8, -1.9, 0.2], "RPBE": [-9.7, -5.9, -3.2], "range": [5.6, 4.6, 3.9], "range_without_RPBE": [0.7, 0.6, 0.5]}}, "backward": {"rev-vdW-DF2_zero_point_change_to_the_top_eV": -0.11, "rev-vdW-DF2_prefactor_over_the_top_at_300_°C_per_s": "2.7e+12", "log10_rate_constant_per_s": {"rev-vdW-DF2": [-0.5, 1.8, 3.4], "r²SCAN+rVV10": [-1.6, 0.9, 2.6], "optB88-vdW": [-0.4, 1.8, 3.4], "RPBE": [-1.6, 0.8, 2.6], "range": [1.2, 1.0, 0.8], "range_without_RPBE": [1.2, 0.9, 0.8]}}}, "in_rev-vdW-DF2": {"apart": {"CH2CHCHCH2*": "C to 2 Rh (×2); C to 1 Rh (×2)", "O*": "O to 2 Rh", "CH2CHCCH2*": "C to 1 Rh (×3); C to 2 Rh", "OH*": "O to 2 Rh"}, "along_the_path": {"before": {"eV_against_the_top_on_the_structures_mesh": -0.98, "parting_C4–H5_Å": 1.1, "forming_H5–O11_Å": 2.23, "bonded": "C to 1 Rh (×4); O to 2 Rh"}, "top": {"eV_against_the_top_on_the_structures_mesh": 0.0, "parting_C4–H5_Å": 1.39, "forming_H5–O11_Å": 1.21, "bonded": "C to 1 Rh (×3); C to 2 Rh; O to 2 Rh"}, "after": {"eV_against_the_top_on_the_structures_mesh": -0.61, "parting_C4–H5_Å": 2.57, "forming_H5–O11_Å": 0.98, "bonded": "C to 1 Rh (×3); C to 2 Rh; O to 2 Rh"}}, "at_the_top": {"bonds_to_the_slab_Å": {"C1–Rh(s)": [2.14], "C4–Rh(s)": [2.16, 2.42], "C6–Rh(s)": [2.14], "C8–Rh(s)": [2.16], "O11–Rh(s)": [1.98, 1.99]}, "own_bonds_Å": {"C1–C4": 1.47, "C4–H5": 1.39, "C4–C6": 1.46, "C6–C8": 1.46, "H5–O11": 1.21}, "bader_charge_e": -0.86, "bader_charges_e": {"C1": -0.11, "C4": -0.29, "C6": -0.08, "C8": -0.11, "O11": -0.85}, "work_function_eV": {"clean": 5.15, "with_it": 4.92}, "d_band_centre_of_the_bonded_atoms_when_clean_eV": -1.78, "largest_move_of_a_slab_atom_Å": 0.15, "wavenumbers_cm-1": "1347i 131 141 189 271 318 355 368 416 456 481 527 581 630 645 829 870 929 942 1013 1070 1078 1115 1178 1243 1327 1386 1390 2909 2926 2937 3003 3021", "structure_Å": "C1 0.00 0.00 1.25; H2 -1.07 -0.16 1.47; H3 0.48 0.66 2.00; C4 0.76 -1.20 0.89; H5 0.19 -2.46 1.07; C6 2.14 -1.33 1.35; H7 2.46 -0.54 2.05; C8 3.01 -2.50 1.27; H9 2.49 -3.47 1.20; H10 3.81 -2.51 2.02; O11 -0.33 -3.53 1.30; Rh(s) -0.02 1.04 -0.61; Rh(s) -0.33 -1.53 -1.24; Rh(s) 2.13 -0.62 -0.67; Rh(s) 4.12 -2.38 -0.58; Rh(s) -1.85 -3.25 0.06; Rh(s) 0.35 -4.94 0.07"}}, "run_times": ["a search for a fragment's poses with the learned potential PET-MAD (82 atoms): 554 s on 16 vCPUs (Intel Xeon).", "a search for a step's saddles with the learned potential PET-MAD (83 atoms): 2,365 s on 16 vCPUs (Intel Xeon).", "rev-vdW-DF2 search for a saddle and its ends in our DFT code, with the learned potential PET-MAD choosing the steps, 2 runs (83 atoms): 458 to 994 s each on 16 vCPUs (AMD EPYC).", "rev-vdW-DF2 relaxation of a slab in our DFT code (72 atoms): 34 s on 16 vCPUs (AMD EPYC).", "rev-vdW-DF2 single point on a slab in our DFT code, with a search for lower electronic states, 3 runs (72 to 83 atoms): 25 to 1,422 s each on 16 vCPUs (AMD EPYC, Intel Xeon).", "r²SCAN+rVV10 single point on a slab in our DFT code, with a search for lower electronic states, 2 runs (72 to 83 atoms): 122 to 312 s each on 16 vCPUs (AMD EPYC, Intel Xeon).", "optB88-vdW single point on a slab in our DFT code, with a search for lower electronic states, 2 runs (72 to 83 atoms): 38 to 67 s each on 16 vCPUs (AMD EPYC).", "RPBE single point on a slab in our DFT code, with a search for lower electronic states, 2 runs (72 to 83 atoms): 29 to 63 s each on 16 vCPUs (AMD EPYC, Intel Xeon).", "searches for saddles and their ends with a learned potential, and not DFT (83 atoms): 14 s on one shared H100.", "rev-vdW-DF2 force constants of an adsorbate by finite differences in our DFT code, 2 runs (83 atoms): 529 to 926 s each on 16 vCPUs (AMD EPYC)."]}